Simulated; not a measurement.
{"formula": "SrLaAgTe3", "space_group": "P2_1/m", "property": "orbital make-up of the electronic states", "method": {"name": "r²SCAN+rVV10, with Löwdin's projections of the states", "program": "our DFT code", "known_error": "In our tests on 61 crystals, our DFT code and VASP agreed within 0.05 eV on a centre and 1 point on a share nine times in ten, but another choice of orbitals often changes a share by 10 to 60% of itself, and typically moves a centre by 0.1 eV, or by 0.3 for an early metal's d and 0.7 for a metal's p."}, "notes": ["Our DFT code projects the states on free atoms' orbitals, made orthogonal by Löwdin's method, and our own script averages over energy, so counts and shares are approximate.", "A shell's centre is the mean energy of the middle 80% of its filled states, over all its element's atoms, and its marks are the means around their 10% and 90% points. Its count includes its share of the bonds, so a formally empty shell has one too.", "Energies are from the valence-band top, and states are counted down to −12 eV, or −17 for La 5d, Te 5s and Te 5p. A shell may have gaps between its marks, so its centre is a mean and needn't be a level. Weight in a distant band can pull a mark far out, and the centre too.", "The shares of the highest filled and the lowest empty state are means over any states that are degenerate with them. Those within 0.3 eV can differ, since a flatter band nearby can outweigh that state.", "The rest of the states lies in shells that aren't named, such as most elements' outer s, or in no orbital, as between the atoms. Most metals' empty p shells aren't projected on, so their neighbours' counts and shares take in part of that weight.", "The empty d shell of Sr is projected on for the shares, and not for the counts.", "The d shells of Sr and La are wide enough to take in part of the neighbours' states, so their weight in the filled states can be too high.", "The f shell of La is empty in the free atom, so its count is mixed in from other states, and its weight in the filled states depends much on the projection.", "r²SCAN puts the empty f levels of La too low, so their share of the lowest empty states can be too high.", "These states are calculated without spin–orbit coupling, which would split Te 5p.", "The remaining notes are on the crystal's structure and ground state.", "r²SCAN+rVV10 puts Cu's and Ag's filled d levels too high, so such a compound's gap is typically 0.6 to 1.1 eV too narrow, and can close.", "With spin–orbit coupling a gap in r²SCAN+rVV10 is usually too narrow, so it needn't be nearer the real one than the gap without."], "caution": "The crystal's structure or ground state is in some doubt; see the notes after the results.", "values": {"filled_shells": {"Ag 4d": {"electrons_per_atom": 9.9, "centre_eV": -4.05, "lower_mark_eV": -4.7, "upper_mark_eV": -2.5}, "La 5d": {"electrons_per_atom": 1.9, "centre_eV": null, "lower_mark_eV": null, "upper_mark_eV": -1.1}, "La 4f": {"electrons_per_atom": 0.2, "centre_eV": -1.25, "lower_mark_eV": -3.7, "upper_mark_eV": -0.4}, "Te 5s": {"electrons_per_atom": 1.8, "centre_eV": -10.49, "lower_mark_eV": -10.8, "upper_mark_eV": -9.2}, "Te 5p": {"electrons_per_atom": 4.9, "centre_eV": -1.97, "lower_mark_eV": -3.8, "upper_mark_eV": -0.7}}, "shares_within_0.3_eV_of_the_valence_band_top_percent": {"Te 5p": 74, "Ag 4d": 13, "Sr 4d": 5, "La 5d": 3, "La 4f": 2, "the rest": 2}, "shares_within_0.3_eV_of_the_conduction_band_bottom_percent": {"La 5d": 62, "Sr 4d": 22, "Te 5p": 7, "La 4f": 3, "Ag 4d": 1, "the rest": 5}, "shares_of_the_highest_filled_state_percent": {"Te 5p": 74, "Ag 4d": 15, "Sr 4d": 5, "La 5d": 3, "La 4f": 2, "the rest": 1}, "shares_of_the_lowest_empty_state_percent": {"La 5d": 63, "Sr 4d": 25, "Te 5p": 5, "the rest": 5}}, "structure": {"cell": {"a": 9.247, "b": 4.5, "c": 9.975, "beta": 102.93}, "sites": [["Ag", "2e", 0.0811, 0.25, 0.0774], ["Sr", "2e", 0.1874, 0.25, 0.7402], ["La", "2e", 0.6767, 0.25, 0.6704], ["Te", "2e", 0.0883, 0.25, 0.3659], ["Te", "2e", 0.5722, 0.25, 0.3354], ["Te", "2e", 0.7572, 0.25, 0.9958]], "relaxed_in": "r²SCAN+rVV10", "starting_structure": "a calculated one from the Open Quantum Materials Database"}, "ground_state": {"method": "r²SCAN+rVV10", "program": "our DFT code", "energy_above_hull_meV_per_atom": 26, "magnetic_order": "none"}, "notes_on_the_results": {"notes": ["Part of La 5d lies far down, among the s bands, which pull its lower mark down to −9.0 eV, and can pull its centre too, which comes out at −2.72 eV, so neither is given as a value.", "The remaining notes are on the crystal's structure and ground state.", "The crystal's relaxation moved far from the starting structure."]}, "run_times": {"this_property": ["Our DFT code, r²SCAN+rVV10 single point with density of states, 2 runs (12 atoms, 84 k-points, 432-point k-mesh for the density of states): 49 to 52 s each on 16 vCPUs (AMD EPYC).", "Of these, the runs added for the analysis of the shells (methods run: r²SCAN+rVV10) used 14 vCPU-minutes.", "Of these, the runs added for the analysis of the band edges (methods run: r²SCAN+rVV10) used 13 vCPU-minutes.", "A calculation may also rest on runs that weren't added for it."]}}